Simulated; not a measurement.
{"formula": "InCl", "space_group": "P2_13", "property": "relaxed structure and ground state", "method": {"name": "SCAN", "program": "VASP 6.6.1", "in_general": "The crystal is relaxed with density functional theory in VASP, a plane-wave PAW code, using SCAN, a meta-GGA functional, with spin. DFT starts from a learned potential's guess (PET-MAD or PET-OMat) where that lies near the starting structure, and from the starting structure too where the guess goes far. A few collinear magnetic orders are tried wherever a moment survives, and the relaxation keeps the starting symmetry unless such an order lowers it. All this is at 0 K, for perfectly ordered crystals, without zero-point energy, spin–orbit coupling, a Hubbard U or long-range dispersion forces. VASP gives the energies, forces and stresses, and our own optimiser moves the atoms and the cell, with the stress corrected for the finite cutoff."}, "structure": {"cell": {"a": 12.357}, "sites": [["In", "4a", 0.0318, 0.0318, 0.0318], ["In", "4a", 0.4683, 0.4683, 0.4683], ["In", "12b", 0.0272, 0.7496, 0.7823], ["In", "12b", 0.0215, 0.7604, 0.2803], ["Cl", "4a", 0.2073, 0.2073, 0.2073], ["Cl", "4a", 0.803, 0.803, 0.803], ["Cl", "12b", -0.0118, 0.3045, 0.9431], ["Cl", "12b", 0.0207, 0.307, 0.4407]], "relaxed_in": "SCAN", "starting_structure": "a measured one from the Crystallography Open Database", "before_relaxation": {"space_group": "P2_13", "cell": {"a": 12.368}, "sites": [["In", "4a", 0.032, 0.032, 0.032], ["In", "4a", 0.469, 0.469, 0.469], ["In", "12b", 0.028, 0.752, 0.778], ["In", "12b", 0.0292, 0.7487, 0.2788], ["Cl", "4a", 0.2029, 0.2029, 0.2029], ["Cl", "4a", 0.7983, 0.7983, 0.7983], ["Cl", "12b", 0.004, 0.304, 0.9472], ["Cl", "12b", 0.0097, 0.3025, 0.45]]}}, "values": {"volume_Å3_per_atom": 29.48, "density_g_per_cm3": 4.23, "formation_energy_eV_per_atom": -0.996, "band_gap_eV": 2.57, "least_direct_gap_eV": 2.57, "magnetic_order": "none"}, "measured": ["Measured at an unlisted temperature: a = 12.368 Å (Acta Crystallographica 20, 905, 1966; COD 2310999). The relaxed volume is 0.3% smaller. In the measured cell, the relaxed fractional coordinates put every atom within 0.21 Å of its measured place."], "notes_on_the_results": {"notes": ["Relaxed InCl: space group P2_13, 64 atoms in the primitive cell, 29.48 Å³ per atom, 4.23 g/cm³", "Neighbours: In1 and In2 have 3 Cl at 2.87 Å and 3 In at 3.54 to 3.72 Å. In3 has 5 Cl (3 at 2.86 to 2.88 and 2 at 3.45 to 3.54 Å) and 3 In (1 at 3.54 and 2 at 3.64 Å) [1 more Cl at 3.68 Å]. In4 has 3 Cl (1 at 2.84, 1 at 2.91 and 1 at 2.99 Å) and 3 In (2 at 3.65 and 1 at 3.72 Å) [2 more Cl at 3.46 to 3.55 Å]. Cl1 has 6 In (3 at 2.91 and 3 at 3.45 Å). Cl2 and Cl4 have 3 In at 2.84 to 2.88 Å. Cl3 has 3 In (2 at 2.87 and 1 at 2.99 Å).", "Formation energy: −0.996 eV per atom, from tetragonal In (space group I4/mmm) and Cl₂ molecules.", "Magnetism: no moments survive from a start with parallel spins.", "Band gap (SCAN): 2.57 eV, direct, at a point near k = (0.28, 0.03, 0). Here k is in the reciprocal axes of the conventional cell."]}, "run_times": {"this_calculation": ["The learned potential PET-MAD, first guess at the structure, which DFT may not use (64 atoms): 14 s on 4 vCPUs (AMD EPYC).", "VASP, SCAN single point (64 atoms, 4 k-points, spin-polarised, light settings): 39 min on 16 vCPUs (Intel Xeon).", "The learned potential PET-OMat, finite-difference Hessian to precondition DFT's relaxation, 2 runs (64 atoms): 12 to 15 s each on 4 vCPUs (AMD EPYC).", "VASP, SCAN relaxation (64 atoms, 4 k-points, 13 steps): 3.5 h on 16 vCPUs (Intel Xeon).", "VASP, SCAN relaxation (64 atoms, 3×3×3 k-mesh, 8 steps): 3.3 h on 32 vCPUs (Intel Xeon).", "VASP, SCAN single point with band energies (64 atoms, 2×2×2 k-mesh, bands at 51 k-points): 4.4 h on 16 vCPUs (AMD EPYC).", "Together these used 244 vCPU-hours."]}}